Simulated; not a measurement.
{"formula": "ZrB12", "space_group": "Fm-3m", "property": "a calculation that gave no result", "of": {"calculation": "a search for hops in a learned potential", "settings": {"ion": "B", "by": "interstitial"}}, "method": {"name": "a search for hops in a learned potential, for the crystal as relaxed in r²SCAN", "program": "UPET 0.3.1, and the DFT code"}, "structure": {"cell": {"a": 7.393}, "sites": [["Zr", "4a", 0, 0, 0], ["B", "48i", 0.5, 0.1696, 0.1696]], "relaxed_in": "r²SCAN", "starting_structure": "a measured one from the Crystallography Open Database"}, "ground_state": {"method": "r²SCAN", "program": "dft", "energy_above_hull_meV_per_atom": 17, "magnetic_order": "none"}, "notes_on_the_results": {"notes": ["No barrier is given for interstitial B, since the search in the learned potential failed to reach the saddle of a hop that may decide the barrier, and a second search, in PET-OMat, gave no sound path either. So DFT had no sound path to calculate. The search ran in the learned potential PET-MAD, in a supercell of 104 atoms that repeats every 10.5 Å, with the crystal's lattice held. The interstitial and its saddles were then relaxed again in a cell of 208 atoms (10.4 Å), whose energies are given. The interstitial can rest in several forms. Form A is a pair of B atoms 1.59 Å apart that share one B site. Form B, which is 0.53 eV higher, is at (0.14, 0.36, 0.36), with 6 B at 1.80 Å and 1 Zr at 2.25 Å. Energies are counted from the interstitial's lowest form. The interstitial's lowest hop is one from form A to form A, of 0.76 Å along ⟨100⟩, with its saddle at 0.63 eV (0.89 in the smaller cell). Of 9 candidate hops, 2 were followed to a saddle, and 1 of those proved to be several hops in a row. Halfway along, and roughly relaxed by the potential in the smaller cell, one hop whose saddle wasn't reached lies at 0.98 eV. The search broke down there, so that is no result. Its band had its highest image at 93.02 eV when given up, which is no result either. The search was then repeated with PET-OMat as the potential. As the potential relaxes them, without DFT, the hops that it followed to a saddle cross the crystal in all three directions at 0.84 eV, which is at best an upper limit. That figure doesn't count as a value. Halfway along, and roughly relaxed by the potential in the smaller cell, one hop whose saddle wasn't reached lies at 0.05 eV (though its saddle is probably over 0.27). The search broke down there, so that is no result. Its band had its highest image at 54.46 eV when given up, which is no result either. Every barrier, place, length and energy here, but the perfect crystal's, comes from structures that the learned potential relaxed and DFT didn't. Fixed settings of the search for hops, unless a run says otherwise: BFGS relaxes the defect's forms to 0.015 eV/Å or for 150 steps, whichever comes first. Each hop is first relaxed halfway along, in up to 5 of the roomiest ways past the atoms in between. Only hops that may bear on a barrier, and a few more, get a band, by one of those ways. Another way gets one only if its middle lies below that band's top, so a lower way can be missed. A band starts with 5 to 9 images between its ends, and has springs of 1 eV/Å² and the improved tangent. FIRE moves it to 0.3 eV/Å or for 25 steps, and then, with its top image climbing and looser limits for the others, to 0.04 eV/Å or for 80 steps. A band that passes a resting place is split there. A top image that hasn't settled is then moved on its own, by BFGS. A hop is given up if its ends relax to other places, if over 0.12 eV/Å is left on its top image, or if an atom jumps over 2.2 Å between images. In a larger cell BFGS relaxes each form and saddle to 0.01 eV/Å or for 110 steps, with a saddle kept from moving along its band. Any band still running 120 minutes into the search is stopped, and so is any relaxation at 180 minutes. Within one search, any second potential only recalculates the energies, with no atom moved, and its figures aren't given here."]}, "run_times": {"this_calculation": ["The learned potential PET-MAD, relaxations and nudged elastic bands for an interstitial's hops, then single points of the smaller cell in PET-OMat (105 atoms, at least 2 paths, minima and saddles relaxed again with 209 atoms): 66 min on 16 vCPUs (AMD EPYC).", "The learned potential PET-OMat, relaxations and nudged elastic bands for an interstitial's hops, then single points of the smaller cell in PET-MAD (105 atoms, at least 5 paths, minima and saddles relaxed again with 209 atoms): 66 min on 16 vCPUs (AMD EPYC).", "Together these used 35 vCPU-hours."]}}